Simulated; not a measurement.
{"series": "Sn on Al's site in different crystals", "what_changes": "the host, in order of its band gap", "about": "These values are gathered from the members' own records, and the series may have further members that aren't given here. A pair of members is compared in the methods that have both. The methods disagree on it if two put it in opposite orders, each by more than any stated margin, and it's otherwise too close to tell if one is within that margin. Signs are counted likewise. A percentage is null where the mean size is within the margin. Agreement between methods doesn't show that they're right.", "quantities": [{"quantity": "the donor level, at which it stops being positive, in eV below the conduction-band bottom", "methods_and_checks": ["Each member is one guest atom in a supercell at one k-point, corrected for the cell's size, and usually by a larger cell in r²SCAN, which in narrow gaps has four. With VASP its structures were searched for in PBEsol and relaxed in r²SCAN, with rVV10 where that is named. The hybrids HSE06 and DD-RSH-CAM, in our DFT code, start mainly from those and from each other's, and r²SCAN's levels are set against HSE06's band edges, so the three aren't independent. Spin–orbit coupling is left out. Where an element has several sites, members may be on different ones. A value that isn't settled is left out, and the members' own records have further doubts. On 104 measured levels r²SCAN was 14% of the gap off on average, which passed our mark. It missed on 3d metals on a site and in Ge. On 105 measured levels HSE06 was 13% of the gap off on average, which passed our mark. It missed on 3d metals on a site, on interstitials and in Ge. On 98 measured levels DD-RSH-CAM was 16% of the gap off on average, which passed our mark. It missed on 3d metals on a site, on interstitials, in Ge, on single acceptors, on interstitial hydrogen and on 3d metals. The tests of the method as it's run here weren't blind: the calculation, and our rules for which values count, were refined after results on those cases had been seen, though nothing was fitted to them. In earlier blind tests against measurement, all three passed our mark on hydrogen and missed it on single donors, and r²SCAN passed it on 3d metals and missed it on single acceptors. A level in the gap is never negative, so the tally of signs says nothing here."], "members": [{"member": "In3AlAs4 (P-43m)", "note": "A hydrogen-like model gives it in each method.", "r²SCAN+rVV10": 0.0, "HSE06": 0.0, "DD-RSH-CAM": 0.0}, {"member": "GaAlSb2 (P-4m2)", "note": "A hydrogen-like model gives it in each method.", "r²SCAN+rVV10": 0.01, "HSE06": 0.01, "DD-RSH-CAM": 0.01}, {"member": "Al2SbAs (P-4m2)", "note": "A hydrogen-like model gives it in each method.", "r²SCAN+rVV10": 0.02, "HSE06": 0.02, "DD-RSH-CAM": 0.02}, {"member": "Ga7AlAs8 (F-43m)", "note": "A hydrogen-like model gives it in each method.", "r²SCAN": 0.01, "HSE06": 0.0, "DD-RSH-CAM": 0.0}, {"member": "Al4Sb3As (P-43m)", "note": "A hydrogen-like model gives it in HSE06 and DD-RSH-CAM. It isn't settled in r²SCAN+rVV10.", "HSE06": 0.02, "DD-RSH-CAM": 0.02}, {"member": "Ga3AlAs4 (P-43m)", "note": "A hydrogen-like model gives it in each method.", "r²SCAN": 0.01, "HSE06": 0.0, "DD-RSH-CAM": 0.0}, {"member": "Al8SbAs7 (F-43m)", "note": "It isn't settled in r²SCAN.", "HSE06": 0.05, "DD-RSH-CAM": 0.1}, {"member": "AlSb (F-43m)", "note": "It isn't settled in r²SCAN+rVV10.", "HSE06": 0.29, "DD-RSH-CAM": 0.3}, {"member": "GaAlAs2 (P-4m2)", "note": "A hydrogen-like model gives it in each method.", "r²SCAN": 0.02, "HSE06": 0.02, "DD-RSH-CAM": 0.02}, {"member": "AlAs (F-43m)", "note": "A hydrogen-like model gives it in HSE06 and DD-RSH-CAM. It isn't settled in r²SCAN.", "HSE06": 0.04, "DD-RSH-CAM": 0.04}, {"member": "InAl3As4 (P-43m)", "note": "It isn't settled in r²SCAN.", "HSE06": 0.21, "DD-RSH-CAM": 0.25}, {"member": "Ga3AlP4 (P-43m)", "note": "A hydrogen-like model gives it in each method.", "r²SCAN": 0.04, "HSE06": 0.04, "DD-RSH-CAM": 0.04}, {"member": "InAlP2 (P-4m2)", "note": "It isn't settled in r²SCAN.", "HSE06": 0.19, "DD-RSH-CAM": 0.23}, {"member": "AlP (F-43m)", "note": "A hydrogen-like model gives it in HSE06 and DD-RSH-CAM. It isn't settled in r²SCAN.", "HSE06": 0.05, "DD-RSH-CAM": 0.05}, {"member": "GaAl3P4 (P-43m)", "note": "A hydrogen-like model gives it in each method.", "r²SCAN": 0.15, "HSE06": 0.15, "DD-RSH-CAM": 0.15}, {"member": "InAl3P4 (P-43m)", "note": "It isn't settled in r²SCAN and HSE06.", "DD-RSH-CAM": 0.19}, {"member": "YAl3N4 (Cm)", "note": "It is (+1/−1) in HSE06 and DD-RSH-CAM. It isn't settled in r²SCAN.", "HSE06": 0.93, "DD-RSH-CAM": 0.96}, {"member": "InAl7N8 (Cm)", "note": "It is (+1/−1) in HSE06 and DD-RSH-CAM. It isn't settled in r²SCAN.", "HSE06": 0.51, "DD-RSH-CAM": 0.61}, {"member": "Al7BN8 (Cm)", "r²SCAN": 1.22, "HSE06": 1.23, "DD-RSH-CAM": 1.5}, {"member": "LaAlO3 (R-3c)", "note": "It is (+1/−1) in each method. It was also given starting structures that our other runs suggested, which other members may have lacked.", "r²SCAN": 0.04, "HSE06": 0.2, "DD-RSH-CAM": 0.33}, {"member": "GaAl7N8 (Cm)", "note": "It is (+1/−1) in HSE06 and DD-RSH-CAM. It isn't settled in r²SCAN.", "HSE06": 0.8, "DD-RSH-CAM": 0.95}, {"member": "ScAl7N8 (Cm)", "note": "It is (+1/−1) in HSE06 and DD-RSH-CAM.", "r²SCAN": 1.19, "HSE06": 1.17, "DD-RSH-CAM": 1.26}, {"member": "AlN (P6_3mc)", "note": "It is (+1/−1) in each method.", "r²SCAN": 1.04, "HSE06": 1.1, "DD-RSH-CAM": 1.23}, {"member": "Y3Al5O12 (Ia-3d)", "note": "It is (+1/−1) in HSE06 and DD-RSH-CAM. It isn't settled in r²SCAN.", "HSE06": 0.85, "DD-RSH-CAM": 1.27}, {"member": "MgAl2O4 (Fd-3m)", "note": "It is (+1/−1) in each method.", "r²SCAN": 1.61, "HSE06": 1.63, "DD-RSH-CAM": 2.07}, {"member": "Al2O3 (R-3c)", "note": "It is (+1/−1) in each method.", "r²SCAN": 2.21, "HSE06": 2.3, "DD-RSH-CAM": 2.73}, {"member": "AlF3 (R-3c)", "r²SCAN": 4.05, "HSE06": 4.04, "DD-RSH-CAM": 5.18}], "agreement": {"margin": 0.05, "all methods": {"on_each_member's_sign": {"agree": 14, "disagree": 0, "too_close_to_tell": 12}, "on_each_pair's_order": {"agree": 251, "disagree": 2, "too_close_to_tell": 72}}, "HSE06 against DD-RSH-CAM": {"on_each_member's_sign": {"agree": 15, "disagree": 0, "too_close_to_tell": 11}, "on_each_pair's_order": {"agree": 256, "disagree": 1, "too_close_to_tell": 68}, "mean_difference": -0.133, "mean_absolute_difference_as_percent_of_the_mean_size": 18.0, "mean_absolute_difference_in_changes_between_members_as_percent_of_their_mean_size": 19.6}, "r²SCAN against DD-RSH-CAM": {"on_each_member's_sign": {"agree": 7, "disagree": 0, "too_close_to_tell": 5}, "on_each_pair's_order": {"agree": 53, "disagree": 1, "too_close_to_tell": 12}, "mean_difference": -0.243, "mean_absolute_difference_as_percent_of_the_mean_size": 20.4, "mean_absolute_difference_in_changes_between_members_as_percent_of_their_mean_size": 21.4}, "r²SCAN+rVV10 against DD-RSH-CAM": {"on_each_member's_sign": {"agree": 0, "disagree": 0, "too_close_to_tell": 3}, "on_each_pair's_order": {"agree": 0, "disagree": 0, "too_close_to_tell": 3}, "mean_difference": 0.0, "mean_absolute_difference_as_percent_of_the_mean_size": null, "mean_absolute_difference_in_changes_between_members_as_percent_of_their_mean_size": null}}}, {"quantity": "the acceptor level, at which it turns negative, in eV above the valence-band top", "methods_and_checks": ["Each member is one guest atom in a supercell at one k-point, corrected for the cell's size, and usually by a larger cell in r²SCAN, which in narrow gaps has four. With VASP its structures were searched for in PBEsol and relaxed in r²SCAN, with rVV10 where that is named. The hybrids HSE06 and DD-RSH-CAM, in our DFT code, start mainly from those and from each other's, and r²SCAN's levels are set against HSE06's band edges, so the three aren't independent. Spin–orbit coupling is left out. Where an element has several sites, members may be on different ones. A value that isn't settled is left out, and the members' own records have further doubts. On 104 measured levels r²SCAN was 14% of the gap off on average, which passed our mark. It missed on 3d metals on a site and in Ge. On 105 measured levels HSE06 was 13% of the gap off on average, which passed our mark. It missed on 3d metals on a site, on interstitials and in Ge. On 98 measured levels DD-RSH-CAM was 16% of the gap off on average, which passed our mark. It missed on 3d metals on a site, on interstitials, in Ge, on single acceptors, on interstitial hydrogen and on 3d metals. The tests of the method as it's run here weren't blind: the calculation, and our rules for which values count, were refined after results on those cases had been seen, though nothing was fitted to them. In earlier blind tests against measurement, all three passed our mark on hydrogen and missed it on single donors, and r²SCAN passed it on 3d metals and missed it on single acceptors. A level in the gap is never negative, so the tally of signs says nothing here."], "members": [{"member": "In3AlAs4 (P-43m)", "note": "None was found in each method."}, {"member": "GaAlSb2 (P-4m2)", "note": "None was found in each method."}, {"member": "Al2SbAs (P-4m2)", "note": "None was found in each method."}, {"member": "Ga7AlAs8 (F-43m)", "note": "None was found in each method."}, {"member": "Al4Sb3As (P-43m)", "note": "None is counted, though there may be one, in each method."}, {"member": "Ga3AlAs4 (P-43m)", "note": "None was found in each method."}, {"member": "Al8SbAs7 (F-43m)", "note": "None is counted, though there may be one, in each method."}, {"member": "AlSb (F-43m)", "note": "None is counted, though there may be one, in r²SCAN+rVV10.", "HSE06": 1.56, "DD-RSH-CAM": 1.56}, {"member": "GaAlAs2 (P-4m2)", "note": "None was found in each method."}, {"member": "AlAs (F-43m)", "note": "None is counted, though there may be one, in r²SCAN and HSE06.", "DD-RSH-CAM": 2.22}, {"member": "InAl3As4 (P-43m)", "note": "None is counted, though there may be one, in r²SCAN.", "HSE06": 2.06, "DD-RSH-CAM": 2.11}, {"member": "Ga3AlP4 (P-43m)", "note": "None is counted, though there may be one, in each method."}, {"member": "InAlP2 (P-4m2)", "note": "None is counted, though there may be one, in r²SCAN.", "HSE06": 2.2, "DD-RSH-CAM": 2.27}, {"member": "AlP (F-43m)", "note": "None is counted, though there may be one, in each method."}, {"member": "GaAl3P4 (P-43m)", "note": "None was found in each method."}, {"member": "InAl3P4 (P-43m)", "note": "None is counted, though there may be one, in each method."}, {"member": "YAl3N4 (Cm)", "note": "It is (+1/−1) in HSE06 and DD-RSH-CAM. It isn't settled in r²SCAN.", "HSE06": 2.8, "DD-RSH-CAM": 3.29}, {"member": "InAl7N8 (Cm)", "note": "It is (+1/−1) in HSE06 and DD-RSH-CAM. None is counted, though there may be one, in r²SCAN.", "HSE06": 4.03, "DD-RSH-CAM": 4.6}, {"member": "Al7BN8 (Cm)", "r²SCAN": 4.04, "HSE06": 3.86, "DD-RSH-CAM": 4.47}, {"member": "LaAlO3 (R-3c)", "note": "It is (+1/−1) in each method. It was also given starting structures that our other runs suggested, which other members may have lacked.", "r²SCAN": 5.27, "HSE06": 5.28, "DD-RSH-CAM": 6.09}, {"member": "GaAl7N8 (Cm)", "note": "It is (+1/−1) in HSE06 and DD-RSH-CAM. It isn't settled in r²SCAN.", "HSE06": 4.42, "DD-RSH-CAM": 5.04}, {"member": "ScAl7N8 (Cm)", "note": "It is (+1/−1) in HSE06 and DD-RSH-CAM.", "r²SCAN": 4.21, "HSE06": 4.17, "DD-RSH-CAM": 4.75}, {"member": "AlN (P6_3mc)", "note": "It is (+1/−1) in each method.", "r²SCAN": 4.56, "HSE06": 4.5, "DD-RSH-CAM": 5.16}, {"member": "Y3Al5O12 (Ia-3d)", "note": "It is (+1/−1) in HSE06 and DD-RSH-CAM. It isn't settled in r²SCAN.", "HSE06": 5.44, "DD-RSH-CAM": 6.81}, {"member": "MgAl2O4 (Fd-3m)", "note": "It is (+1/−1) in each method.", "r²SCAN": 5.57, "HSE06": 5.55, "DD-RSH-CAM": 7.16}, {"member": "Al2O3 (R-3c)", "note": "It is (+1/−1) in each method.", "r²SCAN": 5.9, "HSE06": 5.82, "DD-RSH-CAM": 7.26}, {"member": "AlF3 (R-3c)", "r²SCAN": 6.8, "HSE06": 6.75, "DD-RSH-CAM": 10.41}], "agreement": {"margin": 0.05, "all methods": {"on_each_member's_sign": {"agree": 14, "disagree": 0}, "on_each_pair's_order": {"agree": 91, "disagree": 0}}, "HSE06 against DD-RSH-CAM": {"on_each_member's_sign": {"agree": 14, "disagree": 0}, "on_each_pair's_order": {"agree": 91, "disagree": 0}, "mean_difference": -0.896, "mean_absolute_difference_as_percent_of_the_mean_size": 17.7, "mean_absolute_difference_in_changes_between_members_as_percent_of_their_mean_size": 33.8}, "r²SCAN against DD-RSH-CAM": {"on_each_member's_sign": {"agree": 7, "disagree": 0}, "on_each_pair's_order": {"agree": 21, "disagree": 0}, "mean_difference": -1.28, "mean_absolute_difference_as_percent_of_the_mean_size": 19.8, "mean_absolute_difference_in_changes_between_members_as_percent_of_their_mean_size": 49.9}}}, {"quantity": "formation energy from the elements at 0 K, with the Fermi level in mid-gap, in eV", "methods_and_checks": ["The guest comes from its element at 0 K, and any atom that it replaces returns to its own, so no compound limits their chemical potentials. The Fermi level is in the middle of HSE06's gap, and each method has its own lowest charge there. The elements have r²SCAN's structures and magnetic orders in each method, but for weak moments and moves worth under 0.05 eV, and any change that r²SCAN found in a larger supercell is added in each. Unless it's noted otherwise, the r²SCAN and rev-vdW-DF2 values are VASP's, shifted by our DFT code's difference from it on single points in r²SCAN. The HSE06 value comes from the same code and supercells as its levels, with no dispersion forces. The rev-vdW-DF2 value comes from single points in VASP on r²SCAN's structures and spins, at each charge within 0.5 eV of the lowest in r²SCAN. HSE06's and rev-vdW-DF2's formation energies haven't been checked against measurements."], "members": [{"member": "In3AlAs4 (P-43m)", "r²SCAN+rVV10": 0.88, "HSE06": 0.93, "rev-vdW-DF2": 0.92}, {"member": "GaAlSb2 (P-4m2)", "r²SCAN+rVV10": 0.72, "HSE06": 0.85, "rev-vdW-DF2": 0.78}, {"member": "Al2SbAs (P-4m2)", "r²SCAN+rVV10": 0.88, "HSE06": 0.99, "rev-vdW-DF2": 0.92}, {"member": "Ga7AlAs8 (F-43m)", "r²SCAN": 1.34, "HSE06": 1.31, "rev-vdW-DF2": 1.29}, {"member": "Al4Sb3As (P-43m)", "r²SCAN+rVV10": 0.81, "HSE06": 0.94, "rev-vdW-DF2": 0.86}, {"member": "Ga3AlAs4 (P-43m)", "r²SCAN": 1.37, "HSE06": 1.35, "rev-vdW-DF2": 1.34}, {"member": "Al8SbAs7 (F-43m)", "r²SCAN": 1.19, "HSE06": 1.21, "rev-vdW-DF2": 1.17}, {"member": "AlSb (F-43m)", "r²SCAN+rVV10": 0.86, "HSE06": 1.0, "rev-vdW-DF2": 0.91}, {"member": "GaAlAs2 (P-4m2)", "r²SCAN": 1.35, "HSE06": 1.33, "rev-vdW-DF2": 1.32}, {"member": "AlAs (F-43m)", "r²SCAN": 1.26, "HSE06": 1.25, "rev-vdW-DF2": 1.23}, {"member": "InAl3As4 (P-43m)", "r²SCAN": 1.34, "HSE06": 1.34, "rev-vdW-DF2": 1.32}, {"member": "Ga3AlP4 (P-43m)", "r²SCAN": 1.7, "HSE06": 1.69, "rev-vdW-DF2": 1.71}, {"member": "InAlP2 (P-4m2)", "r²SCAN": 1.56, "HSE06": 1.55, "rev-vdW-DF2": 1.58}, {"member": "AlP (F-43m)", "r²SCAN": 1.33, "HSE06": 1.33, "rev-vdW-DF2": 1.34}, {"member": "GaAl3P4 (P-43m)", "r²SCAN": 1.45, "HSE06": 1.45, "rev-vdW-DF2": 1.46}, {"member": "InAl3P4 (P-43m)", "r²SCAN": 1.46, "HSE06": 1.46, "rev-vdW-DF2": 1.48}, {"member": "YAl3N4 (Cm)", "HSE06": 2.92}, {"member": "InAl7N8 (Cm)", "r²SCAN": 3.61, "HSE06": 3.62, "rev-vdW-DF2": 3.63}, {"member": "Al7BN8 (Cm)", "r²SCAN": 4.11, "HSE06": 4.09, "rev-vdW-DF2": 4.08}, {"member": "LaAlO3 (R-3c)", "note": "It was also given starting structures that our other runs suggested, which other members may have lacked.", "r²SCAN": 4.98, "HSE06": 5.02, "rev-vdW-DF2": 5.18}, {"member": "GaAl7N8 (Cm)", "r²SCAN": 4.15, "HSE06": 4.14, "rev-vdW-DF2": 4.15}, {"member": "ScAl7N8 (Cm)", "r²SCAN": 3.86, "HSE06": 3.85, "rev-vdW-DF2": 3.88}, {"member": "AlN (P6_3mc)", "r²SCAN": 4.3, "HSE06": 4.28, "rev-vdW-DF2": 4.3}, {"member": "Y3Al5O12 (Ia-3d)", "r²SCAN": 4.07, "HSE06": 4.1, "rev-vdW-DF2": 4.21}, {"member": "MgAl2O4 (Fd-3m)", "r²SCAN": 4.99, "HSE06": 5.06, "rev-vdW-DF2": 5.07}, {"member": "Al2O3 (R-3c)", "r²SCAN": 5.89, "HSE06": 5.98, "rev-vdW-DF2": 5.99}, {"member": "AlF3 (R-3c)", "note": "The shift of VASP's values is 0.28 eV downwards.", "r²SCAN": 6.08, "HSE06": 6.28, "rev-vdW-DF2": 5.96}], "agreement": {"margin": 0.1, "all methods": {"on_each_member's_sign": {"agree": 26, "disagree": 0}, "on_each_pair's_order": {"agree": 288, "disagree": 0, "too_close_to_tell": 37}}, "rev-vdW-DF2 against HSE06": {"on_each_member's_sign": {"agree": 26, "disagree": 0}, "on_each_pair's_order": {"agree": 290, "disagree": 0, "too_close_to_tell": 35}, "mean_difference": -0.0123, "mean_absolute_difference_as_percent_of_the_mean_size": 1.8, "mean_absolute_difference_in_changes_between_members_as_percent_of_their_mean_size": 4.0}, "r²SCAN against HSE06": {"on_each_member's_sign": {"agree": 21, "disagree": 0}, "on_each_pair's_order": {"agree": 183, "disagree": 0, "too_close_to_tell": 27}, "mean_difference": -0.0143, "mean_absolute_difference_as_percent_of_the_mean_size": 1.0, "mean_absolute_difference_in_changes_between_members_as_percent_of_their_mean_size": 2.4}, "r²SCAN+rVV10 against HSE06": {"on_each_member's_sign": {"agree": 5, "disagree": 0}, "on_each_pair's_order": {"agree": 2, "disagree": 0, "too_close_to_tell": 8}, "mean_difference": -0.112, "mean_absolute_difference_as_percent_of_the_mean_size": 11.9, "mean_absolute_difference_in_changes_between_members_as_percent_of_their_mean_size": null}}}]}